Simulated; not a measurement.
{"formula": "Y5Al", "space_group": "P4/mmm", "property": "a calculation that gave no result", "of": {"calculation": "magnetocrystalline anisotropy", "settings": {"functional": "r2SCAN", "self-consistent": false}}, "method": {"name": "magnetocrystalline anisotropy, for the crystal as relaxed in r²SCAN", "program": "dft"}, "notes": ["The remaining notes are on the crystal's structure and ground state.", "r²SCAN can give a metal moments that are too large, or that the real one lacks, and can choose the wrong order."], "structure": {"cell": {"a": 3.691, "c": 13.343}, "sites": [["Y", "1a", 0, 0, 0], ["Y", "2g", 0, 0, 0.3657], ["Y", "2h", 0.5, 0.5, 0.1863], ["Al", "1d", 0.5, 0.5, 0.5]], "relaxed_in": "r²SCAN", "starting_structure": "a calculated one from the Alexandria database"}, "ground_state": {"method": "r²SCAN", "program": "dft", "energy_above_hull_meV_per_atom": 49, "magnetic_order": "antiferromagnetic"}, "notes_on_the_results": {"notes": ["The anisotropy is not settled, since the spins' response to spin–orbit coupling could not be solved."]}, "run_times": {"this_calculation": ["r²SCAN single point with force-theorem magnetic anisotropy, stopped by an error (12 atoms, 98 k-points, spin-polarised): 43 s on 16 vCPUs (AMD EPYC)."]}}